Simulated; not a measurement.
{"formula": "Cu2ZnGe0.875Sn0.125S4", "space_group": "I-42m", "property": "random alloy", "of": {"alloy": "Cu2ZnGe1-xSnxS4", "x": 0.125}, "method": {"name": "r²SCAN on a special quasirandom cell of 128 atoms, at 0 K and without the entropy of mixing; the gap is HSE06's without spin–orbit coupling, self-consistent on one k-point, plus what a dense mesh adds in the end members, and with degenerate band edges averaged", "program": "The DFT code, and icet 4.0 for the arrangement", "known_error": "In our tests on 80 compounds of Cu or Ag, HSE06 missed the measured gap by 0.35 eV on average, and was usually too narrow."}, "notes": ["In our tests two codes' mixing energies differed by up to 1.3 meV per atom, which here would be 0.10 eV in the interaction parameter.", "The cell holds only 2 Sn atoms, so it is a rough stand-in for a random alloy, above all for the bowing.", "The distances are means over each shared site's 4 nearest atoms.", "The formation energy is relative to fcc Cu, hcp Zn, diamond Ge, grey Sn and orthorhombic S₈.", "Coordinates of k are in the reciprocal axes of the conventional cell."], "structure": {"cell": {"a": 5.295, "c": 10.658}, "sites": [["Cu", "4d", 0, 0.5, 0.25], ["Zn", "2a", 0, 0, 0], [{"Ge": 0.875, "Sn": 0.125}, "2b", 0, 0, 0.5], ["S", "8i", 0.2442, 0.2442, 0.3723]], "relaxed_in": "r²SCAN", "starting_structure": "one between the relaxed Cu2ZnGeS4 and Cu2ZnSnS4, both begun in the structure of Cu2ZnGeS4, which is a calculated one from the Materials Project"}, "values": {"band_gap_eV": 1.57, "band_gap_with_spin_orbit_eV": null, "gap_type": "direct", "valence_top_at": "Γ", "conduction_bottom_at": "Γ", "gaps_to_the_conduction_edge_at_other_points_eV": {"zone-boundary point k = (0.5, 0.5, 0)": 1.8}, "bowing_at_this_x_eV": 0.12, "end_members_gaps_in_this_structure_eV": {"Cu2ZnGeS4": 1.64, "Cu2ZnSnS4": 1.16}, "mixing_energy_meV_per_atom": 1.3, "interaction_parameter_eV_per_shared_site": 0.097, "formation_energy_eV_per_atom": -0.561, "density_g_per_cm3": 4.44, "volume_Å3_per_atom": 18.68, "volume_above_vegards_law_percent": 0.0, "mean_nearest_neighbour_distances_Å": {"Ge–S": 2.26, "Sn–S": 2.42}}, "ground_state": {"method": "r²SCAN", "program": "dft", "energy_above_hull_meV_per_atom": 7}, "notes_on_the_results": {"notes": ["The gap with spin–orbit coupling has no value, since an end member's gap in r²SCAN is too narrow for the coupling's change to be told. Taken as it stands, the coupling's change of −0.02 eV would give 1.55 eV.", "Among measured and predicted phases the hull is of Cu2ZnGeS4 (I-4), Cu3GeS4 (I-42m), ZnS (F-43m) and SnS (Pnma), and lies 6 meV per atom below the end members in this structure, from which the mixing energy is taken.", "The structure is the supercell's average, in Cu2ZnGeS4's symmetry, and the atoms lie up to 0.14 Å from its sites. A learned potential took the relaxation's first steps, and DFT finished it."]}, "run_times": {"this_property": ["r²SCAN single point, 10 runs (8 atoms): from 7 s (245 k-points) to 20 s (75 k-points, spin-polarised) on 4 vCPUs, summing to 1.9 min.", "r²SCAN relaxation, 2 runs (8 atoms, 147 k-points, 4 steps): 9 to 15 s each on 4 vCPUs.", "r²SCAN relaxation (128 atoms, 2×2×2 k-mesh, 4 steps): 2.6 min on 16 vCPUs (AMD EPYC).", "r²SCAN single point with band energies, 7 runs (8 atoms): from 4 s (147 k-points, bands at 3 k-points) to 20 s (147 k-points, bands at 90 k-points) on 4 vCPUs, summing to 77 s.", "r²SCAN single point with band energies (128 atoms, 1 k-point, bands at 2 k-points): 38 s on 16 vCPUs (AMD EPYC).", "The learned potential PET-MAD, first guess at the structure, which DFT may not use (8 atoms): 11 s on 4 vCPUs (Intel Xeon).", "The learned potential PET-MAD, relaxations of the shaken end members, with the choice of their supercell (128 atoms): 43 s on 4 vCPUs (Intel Xeon).", "HSE06 single point with band energies, 4 runs (8 atoms, bands at 2 k-points): from 21 s (16 k-points) to 39 s (5×5×5 k-mesh) on 16 vCPUs (AMD EPYC), summing to 2.0 min.", "icet and the learned potential PET-MAD, search for a special quasirandom structure, and its relaxation to start DFT from (128 atoms): 25 s on 4 vCPUs (Intel Xeon).", "r²SCAN+SOC single point with band energies, 2 runs (8 atoms, 16 k-points, bands at 2 k-points): 19 to 20 s each on 4 vCPUs (AMD EPYC).", "HSE06 single point with unfolded bands (128 atoms, 1 k-point, bands at 2 k-points): 41 min on 32 vCPUs (AMD EPYC).", "Together these used 23 vCPU-hours.", "Its runs, timed or not, include those on its pure end members."]}}